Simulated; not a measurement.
{"formula": "SrRu2SiP", "space_group": "I4mm", "property": "surface energy and work function", "of": {"face": "(1 0 1)", "terminations": ["half a plane of Sr, with Ru at 0.94 Å and Si at 1.35 Å beneath it as cut", "half a plane of Sr, with Ru at 0.98 Å and P at 1.37 Å beneath it as cut"]}, "method": {"name": "r²SCAN on a slab", "program": "dft", "known_error": "In our r²SCAN tests, work functions were 0.2 eV too low on average and up to 0.7 (37 faces of 16 crystals), and five elements' mean surface energies within 21% of measurement; compounds' are untested."}, "notes": ["The surface stress is rough: in our test on one face of a metal, it went from 0.8 to 1.9 N/m with the mesh and the thickness.", "The cut leaves half of one plane on each side, and a face that ends in a whole plane can have very different values.", "The slab's two sides differ, so its energy and stress are their means, and any pair of numbers is in the order of the terminations.", "The slab is bare and stoichiometric. A learned potential (PET-OMat) chose its cut and starting positions, from which r²SCAN relaxed it, with its middle held. A reconstruction may have been missed, and no other thickness was tried."], "caution": "Some of these results are doubtful; see the notes after them.", "structure": {"cell": {"a": 4.141, "c": 10.506}, "sites": [["Sr", "2a", 0, 0, 0], ["Ru", "4b", 0, 0.5, 0.2454], ["Si", "2a", 0, 0, 0.3518], ["P", "2a", 0, 0, 0.6455]], "relaxed_in": "r²SCAN", "starting_structure": "a guess, made by putting other elements into another crystal's structure, and relaxing or resizing it with learned potentials", "slab": {"atoms": 40, "thickness_A": 15.4, "surface_cell": {"a": 6.01, "b": 8.28, "gamma": 69.9}}}, "values": {"mean_surface_energy_J_per_m2": 1.85, "work_function_eV": [2.96, 2.81], "mean_tensile_surface_stress_averaged_over_directions_N_per_m": 1.5, "outer_atoms_move_out_from_slab_middle_A": [{"Sr": -0.08}, {"Sr": -0.12}]}, "ground_state": {"method": "r²SCAN", "program": "dft", "energy_above_hull_meV_per_atom": 5, "magnetic_order": "none"}, "notes_on_the_results": {"notes": ["Those differ slightly, which adds to the error of any difference between the runs, and can by itself fail a check.", "The cut breaks 8.6 Ru–Ru (2.93 Å), 8.6 Sr–P (3.30 Å), 8.6 Sr–Si (3.32 Å), 4.3 Ru–P (2.32 Å) and 4.3 Ru–Si (2.35 Å) bonds per nm², for the two new faces together.", "Another cut of this face gives 1.72 J/m², as the mean of its two sides."]}, "run_times": {"this_property": ["The learned potential PET-OMat, first guess at the structure, which DFT may not use (5 atoms): 11 s on 4 vCPUs (AMD EPYC).", "The learned potential PET-OMat, screening and relaxations of candidate slabs, 3 runs (at most 112 atoms): from 43 s (1 face) to 3.2 min (12 faces) on 16 vCPUs, summing to 4.9 min.", "r²SCAN relaxation in a fixed cell, 4 runs (cell with vacuum): from 14 s (15 atoms, 81 k-points, 5 steps) to 56 s (40 atoms, 30 k-points, 5 steps) on 16 vCPUs (AMD EPYC), summing to 2.5 min.", "r²SCAN single point, 4 runs: from 86 s (5 atoms, 2,548 k-points) to 2.4 min (5 atoms, 2,450 k-points) on 4 vCPUs (Intel Xeon), summing to 7.2 min.", "r²SCAN single point, 5 runs: from 30 s (20 atoms, 196 k-points, cell with vacuum) to 2.5 min (40 atoms, 63 k-points, cell with vacuum) on 16 vCPUs, summing to 6.7 min.", "r²SCAN relaxation in a fixed cell (30 atoms, 49 k-points, cell with vacuum, 4 steps): 5.2 min on 16 vCPUs (Intel Xeon).", "r²SCAN single point (30 atoms, 100 k-points, cell with vacuum): 2.8 min on 16 vCPUs (Intel Xeon).", "Together these used 6.4 vCPU-hours.", "These runs were for 5 cuts of its faces together."]}}